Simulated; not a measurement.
{"formula": "FePd2Ag", "space_group": "R3m", "property": "optical response and colour of a metal", "method": {"name": "r²SCAN", "program": "dft", "known_error": "In our tests on 21 metals, its reflectance near 633 nm missed the measured one by 4 percentage points in the median, but by 19 to 28 in copper, TiN and AuAl₂, and in an earlier test by 38 in VN."}, "notes": ["The spectrum is that of independent particles, without local fields or spin–orbit coupling. The free electrons' damping isn't calculated, but taken as 0.1 eV. The transitions between bands are smeared by 0.1 eV, and their lifetimes, which would smooth peaks and dips, are left out.", "A reflectance is a flat surface's at normal incidence, and the colour is that of its mirror reflection in daylight. They and ε are means over polarisations. The film is free-standing and has that mean ε, and the sunlight is AM1.5G. The sphere is far smaller than the wavelength, and a value for a range is a mean over photon energy.", "r²SCAN puts the filled d bands of Ag too high, so any transitions from them begin too low, in a true metal by some tenths of an eV. These are the figures of the magnetic order that is given, and can change much with that order. The plasma energy and colour can be far off if the moments are false.", "The lowest plasmon is taken as the first energy at which ε₁ rises through zero with an ε₂ under 2, or under 5 if that zero is sharp.", "The remaining notes are on the crystal's structure and ground state.", "r²SCAN puts the magnetic metals Cr, Fe and Co too low in energy beside many of their compounds, so one that has been made can seem unstable, most of all where that element is among its competing phases.", "r²SCAN can give a metal moments that are too large, or that the real one lacks, and can choose the wrong order."], "caution": "The crystal's structure or ground state is in some doubt; see the notes after the results.", "values": {"unscreened_plasma_energy_of_free_electrons_eV": 6.52, "least_unscreened_plasma_energy_over_polarisations_eV": 5.56, "polarisation_of_plasmon_and_onset": "across c", "lowest_plasmon_eV": null, "interband_onset_eV": null, "reflectance_percent": {"450 nm": 53, "550 nm": 57, "633 nm": 60, "650 nm": 61}, "permittivity_at_633_nm": {"ε1": -6.6, "ε2": 17}, "interband_ε2": {"0.5 eV": 56, "0.75 eV": 29, "1 eV": 21, "1.25 eV": 18, "1.5 eV": 19, "2 eV": 16, "3 eV": 13, "5 eV": 4.9}, "plasmonic_quality_−ε1/ε2_at_633_nm": 0.39, "colour_CIELAB": {"L*": 80, "a*": 1, "b*": 4, "C*": 4}, "sunlight_absorbed_by_an_opaque_piece_percent": 33, "daylight_through_a_10_nm_film_percent": 27, "width_of_hyperbolic_range_eV": 0.0, "absorption_of_a_small_sphere_in_water_um2_per_um3": {"400 to 700 nm": 18, "700 to 1350 nm": 5.2}, "mean_interband_ε2_from_800_to_2500_nm": 25}, "structure": {"cell": {"a": 2.785, "c": 26.705}, "sites": [["Fe", "3a", 0, 0, 0], ["Pd", "3a", 0, 0, 0.4103], ["Pd", "3a", 0, 0, 0.5896], ["Ag", "3a", 0, 0, 0.1668]], "relaxed_in": "r²SCAN", "starting_structure": "a calculated one from the Alexandria database"}, "ground_state": {"method": "r²SCAN", "program": "dft", "energy_above_hull_meV_per_atom": 56, "magnetic_order": "ferromagnetic", "kind_of_order_is_decided_in_this_method": false}, "notes_on_the_results": {"notes": ["The free electrons' plasma energy is 6.52 eV (6.9 across c and 5.6 along c). The plasmon is given for light polarised across c, where the crystal conducts best. That polarisation's ε₁ first rises through zero at 7.88 eV, but with an ε₂ of 2.2 that is too damped to count as a plasmon. With such a loss a zero counts only if its width is under a fifth of its energy, and this one's width is 6.14 eV. That polarisation has no plasmon up to 24 eV. By axis, the lowest plasmons are: none under 8 eV (a zero at 7.88 eV is too damped) across c and 7.98 eV (a zero at 2.77 eV is too damped) along c.", "For light polarised across c, the ε₂ of the transitions between bands is already over 1 at 0.3 eV, the lowest energy that is looked at, so no onset is given.", "The absorption of a small sphere of it in water has no strong, clear peak between 0.5 and 5 eV, but rises to 104 μm² per μm³ by 5 eV. The sphere's plasmon needs ε₁ near −3.5 and a small ε₂.", "From 2.77 eV to 3.13 eV, ε₁ is negative for one polarisation and positive for another, and that is the widest of several such stretches. But to count as hyperbolic it has to be larger in size than ε₂ in both, and no such range is 0.05 eV wide. Within that stretch it comes nearest at 2.96 eV, where ε is −4.8 + 12i across c and 0.61 + 15i along c.", "The remaining notes are on the crystal's structure and ground state.", "The magnetic order is undecided, since the lowest states are too close to rank with confidence."]}, "run_times": {"this_property": ["r²SCAN single point with independent-particle optics (4 atoms, 4,624 k-points, 2,312-point k-mesh for the optics, 74 bands, k·p interpolation between the k-points, spin-polarised): 2.2 min on 16 vCPUs (Intel Xeon)."]}}